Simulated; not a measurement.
{"formula": "K2CePa2Se6", "space_group": "C2/m", "property": "Bader charges", "method": {"name": "r²SCAN+rVV10, with Bader's analysis of the density", "program": "our DFT code", "known_error": "In our tests on over 100 crystals, our DFT code's and VASP's mean charges of an element differed by 0.01 e in the median, and by about 0.3 e at most, in perchlorates, where our DFT code's match a calculation with all the electrons."}, "notes": ["A Bader charge is not an oxidation state: in a salt it's usually smaller, and in an alloy it also counts how the atoms share the space.", "Our own script averages the atoms' charges, and gives any maximum of the density on a bond between two like atoms of a non-metal or metalloid to those atoms.", "Electrons between the atoms, as in an electride, count as an atom's unless the density has a maximum there.", "The values leave out spin–orbit coupling.", "The remaining notes are on the crystal's structure and ground state.", "Few compounds of Pa have been made, so a missing competing phase is likelier than usual.", "r²SCAN leaves the 4f electron of trivalent Ce at the Fermi level, which can make an insulator a metal. A partly filled 4f shell has several states in r²SCAN, and a calculation can end in one that is up to 0.1 eV per atom above the lowest.", "A partly filled 5f shell has several states in r²SCAN, and a calculation can end in one that is up to 0.1 eV per atom above the lowest, with another gap and another ranking of the magnetic orders.", "r²SCAN puts the filled 5f levels of protactinium too high and the empty ones too low, which can close a gap, and then makes its magnetic order unreliable.", "r²SCAN+rVV10 can give a metal moments that are too large, or that the real one lacks, and can choose the wrong order."], "caution": "The crystal's structure or ground state is in some doubt; see the notes after the results.", "values": {"mean_charges_e": {"K": 0.81, "Ce": 1.78, "Pa": 2.02, "Se": -1.24}, "mean_basin_volumes_Å3": {"K": 22.3, "Ce": 21.6, "Pa": 22.3, "Se": 40.2}}, "structure": {"cell": {"a": 7.379, "b": 12.774, "c": 8.019, "beta": 107.25}, "sites": [["K", "4g", 0, 0.1656, 0], ["Ce", "2c", 0, 0, 0.5], ["Pa", "4h", 0, 0.3376, 0.5], ["Se", "4i", 0.2704, 0, 0.2865], ["Se", "8j", 0.2369, 0.1733, 0.7065]], "relaxed_in": "r²SCAN+rVV10", "starting_structure": "a calculated one from the Alexandria database"}, "ground_state": {"method": "r²SCAN+rVV10", "program": "our DFT code", "energy_above_hull_meV_per_atom": 58, "magnetic_order": "ferromagnetic", "kind_of_order_is_decided_in_this_method": false}, "notes_on_the_results": {"notes": ["The basins leave out 3% of the cell, where the density is under 0.001 electrons per bohr³.", "The remaining notes are on the crystal's structure and ground state.", "The ground state's moments on protactinium are the spins alone, without the orbital moments that spin–orbit coupling brings. The real moments on protactinium, and their order, may be quite different, or they may vanish.", "The magnetic order is undecided, since the lowest states are too close to rank with confidence.", "Spin–orbit coupling takes the ground state's density of states at the Fermi level from 0.25 to 0.36 per eV per atom."]}, "run_times": {"this_property": ["Our DFT code, r²SCAN+rVV10 single point with Bader charges (11 atoms, 288 k-points, spin-polarised): 14 min on 16 vCPUs (Intel Xeon)."]}}